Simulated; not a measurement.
{"series": "Capture at the levels of Re_i in silicon", "what_changes": "the charge", "about": "These values are gathered from the members' own records, and the series may have further members that aren't given here. A pair of members is compared in the methods that have both. The methods disagree on it if two put it in opposite orders, each by more than any stated margin, and it's otherwise too close to tell if one is within that margin. Signs are counted likewise. A percentage is null where the mean size is within the margin. Agreement between methods doesn't show that they're right.", "quantities": [{"quantity": "the level above the valence band, in eV", "methods_and_checks": ["DFT, in supercells of 120 to 224 sites, with the screened hybrid HSE06, r²SCAN with 1/ε∞ of exact exchange (DD-r²SCAN), the middle-range hybrid HISS and plain r²SCAN. Each has its own band edges and its own curves, along the line between the two charges' minima. A small v is a vacancy. HSE06's levels passed their lab check, missing 55 measured ones, mostly in Si, Ge and GaN, by 0.13 eV on average (10% of the gap), while HISS's and r²SCAN's failed it. HSE06's differences within a host missed by 0.14 eV, nearly their own mean size, its only three in oxides were about 0.4 eV too shallow, and no gate oxide or silicon nitride was checked."], "members": [{"member": "(+1/0)", "HSE06": 0.77, "DD-r²SCAN": 0.71, "HISS": 1.01, "r²SCAN": 0.49}, {"member": "(0/-1)", "note": "Its own record has further notes.", "HSE06": 1.08, "DD-r²SCAN": 1.01, "HISS": 1.36, "r²SCAN": 0.76}], "agreement": {"margin": 0.03, "all methods": {"on_each_member's_sign": {"agree": 2, "disagree": 0}, "on_each_pair's_order": {"disagree": 0}}, "DD-r²SCAN against HSE06": {"on_each_member's_sign": {"agree": 2, "disagree": 0}, "on_each_pair's_order": {"disagree": 0}, "mean_difference": -0.065, "mean_absolute_difference_as_percent_of_the_mean_size": 7.0, "mean_absolute_difference_in_changes_between_members_as_percent_of_their_mean_size": 3.2}, "HISS against HSE06": {"on_each_member's_sign": {"agree": 2, "disagree": 0}, "on_each_pair's_order": {"disagree": 0}, "mean_difference": 0.26, "mean_absolute_difference_as_percent_of_the_mean_size": 28.1, "mean_absolute_difference_in_changes_between_members_as_percent_of_their_mean_size": 12.9}, "r²SCAN against HSE06": {"on_each_member's_sign": {"agree": 2, "disagree": 0}, "on_each_pair's_order": {"disagree": 0}, "mean_difference": -0.3, "mean_absolute_difference_as_percent_of_the_mean_size": 32.4, "mean_absolute_difference_in_changes_between_members_as_percent_of_their_mean_size": 12.9}}}, {"quantity": "the mean of the two charges' relaxation energies, in eV", "methods_and_checks": ["DFT, in supercells of 120 to 224 sites, with the screened hybrid HSE06, r²SCAN with 1/ε∞ of exact exchange (DD-r²SCAN), the middle-range hybrid HISS and plain r²SCAN. Each has its own band edges and its own curves, along the line between the two charges' minima. A small v is a vacancy. These missed their lab check: 20 in HSE06, mostly in GaN, were too large by 0.17 eV on average (53% of their mean), as an offset and not a factor, though changes within a host were good to 28%."], "members": [{"member": "(+1/0)", "HSE06": 0.02, "DD-r²SCAN": 0.02, "HISS": 0.02, "r²SCAN": 0.02}, {"member": "(0/-1)", "note": "Its own record has further notes.", "HSE06": 0.02, "DD-r²SCAN": 0.02, "HISS": 0.02, "r²SCAN": 0.02}], "agreement": {"margin": 0.03, "all methods": {"on_each_member's_sign": {"agree": 0, "disagree": 0, "too_close_to_tell": 2}, "on_each_pair's_order": {"agree": 0, "disagree": 0}}, "DD-r²SCAN against HSE06": {"on_each_member's_sign": {"agree": 0, "disagree": 0, "too_close_to_tell": 2}, "on_each_pair's_order": {"agree": 0, "disagree": 0}, "mean_difference": 0.0, "mean_absolute_difference_as_percent_of_the_mean_size": null, "mean_absolute_difference_in_changes_between_members_as_percent_of_their_mean_size": null}, "HISS against HSE06": {"on_each_member's_sign": {"agree": 0, "disagree": 0, "too_close_to_tell": 2}, "on_each_pair's_order": {"agree": 0, "disagree": 0}, "mean_difference": 0.0, "mean_absolute_difference_as_percent_of_the_mean_size": null, "mean_absolute_difference_in_changes_between_members_as_percent_of_their_mean_size": null}, "r²SCAN against HSE06": {"on_each_member's_sign": {"agree": 0, "disagree": 0, "too_close_to_tell": 2}, "on_each_pair's_order": {"agree": 0, "disagree": 0}, "mean_difference": 0.0, "mean_absolute_difference_as_percent_of_the_mean_size": null, "mean_absolute_difference_in_changes_between_members_as_percent_of_their_mean_size": null}}}, {"quantity": "the classical barrier to capturing an electron, in eV, where the level is in the gap and the curves give one under 2.5", "methods_and_checks": ["DFT, in supercells of 120 to 224 sites, with the screened hybrid HSE06, r²SCAN with 1/ε∞ of exact exchange (DD-r²SCAN), the middle-range hybrid HISS and plain r²SCAN. Each has its own band edges and its own curves, along the line between the two charges' minima. A small v is a vacancy. These missed their lab check: half of 16 in HSE06 were 0.12 to 2.3 eV where the measured activation energy is under 0.09, so a high one doesn't show that the real capture is slow."], "members": [{"member": "(+1/0)", "note": "HSE06's, DD-r²SCAN's, HISS's and r²SCAN's rest on an extended curve."}, {"member": "(0/-1)", "note": "Its own record has further notes.", "HSE06": 0.01, "HISS": 0.01, "r²SCAN": 0.0}]}]}